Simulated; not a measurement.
{"material": "amorphous Y₀.₉Hf₀.₁O₁.₅₅ on InAs", "family": "amorphous insulators on silicon, germanium and other cubic channels", "design": {"channel": "InAs", "host": "Y", "guest": "Hf", "share": 0.1, "nitrogen": 0}, "what": "one periodic stack of amorphous Y₀.₉Hf₀.₁O₁.₅₅ and InAs(001), with two interfaces", "formula": "Hf6In48Y52As40O102", "method": "A stack is periodic, with two abrupt interfaces on InAs(001), and has no native oxide, interlayer, hydrogen or fixed charge. Both of the channel's faces end in In. The insulator has just enough extra anions to take the electrons of the faces' cut bonds. The insulator was melted and quenched between the faces by the learned potential PET-MAD, with every mass set to 25 u, under restraints that keep the channel whole, its back bonds free of anions, the anions apart and the film unpolarised. Then r²SCAN relaxed it for up to about eight steps at one k-point, with the channel's inner planes held, and lined up the two sides by the potentials at their atoms. The insulator's edges are medians over 6 cells of the glass alone, which PET-MAD quenched and r²SCAN relaxed. They are from PBE0 with 1/ε∞ of exact exchange, in one snapshot of PET-MAD's zero-point and 300 K vibrations. The channel's edges are HSE06's at r²SCAN's lattice, with the valence edge raised as spin–orbit coupling raises r²SCAN's. The code is our DFT code, but for the channel's lattice and spin–orbit shift and the glass's ε∞, which are VASP's.", "check_against_measurements": {"summary": "This method failed its check, against internal photoemission from one group on 12 channels and photoemission from seven groups on silicon. Between channels, a change in the insulator's conduction edge over the channel's valence edge was 0.68 eV off (root mean square), where 0.5 was allowed and predicting no change gives 0.70. A change of insulator was 0.69 eV off for electrons, against 0.64, and 0.87 for holes, against 0.92. Without silica, both were about twice as far off as predicting no change. Against internal photoemission, the conduction edges of insulators other than silica lay 0.5 eV too low on silicon, on average, and 0.5 eV too high on germanium. Barriers for holes were 0.7 eV too high on average, and Al₂O₃'s and HfO₂'s on silicon 0.9 to 2.3 eV too high. Nine of the alloy channels weren't compared, SiGe among them. The channel's gap, which the barrier for electrons subtracts, is unchecked, as are the density, the permittivity and the bonds.", "properties": {}}, "caveats": ["The potential feels no long-range field, and it sets where the ions near the interface end up, and so the interface's dipole. Melting eight pairs again in r²SCAN moved their mean barriers by up to 0.7 eV, and the standard errors leave that out.", "A stack has a gap if r²SCAN gives it over 0.3 eV at its one k-point. The others are averaged in, and the mean is unsound if they are the majority.", "By our own rule, a cell is partly crystallised if its cations' strongest Bragg peak is over half a perfect crystal's. Glassy ones have 0.15 to 0.4 of it, and some lie between.", "The hybrid's gaps of these glasses can miss those of real films by about 2 eV either way. Silica's is 9.9 eV against a measured 8.9 (Afanas'ev and Stesmans, 2000)."], "this_stack": {"electron_barrier_ev": 3.201, "hole_barrier_ev": 2.309, "r2scan_gap_at_one_k_point_ev": 1.262}, "mean_of_all_stacks": {"electron_barrier_ev": 3.227, "hole_barrier_ev": 2.283, "percent_with_a_gap": 100.0}, "partly_crystallised": false, "strongest_bragg_peak_of_the_cations": 0.267, "mean_atom_of_the_channel_faces": {"bonds_to_insulator_anions": 2.438, "bonds_to_insulator_cations": 0.125, "bonds_along_the_face": 0.0, "share_with_under_four_bonds": 0.062}, "largest_force_left_ev_angstrom": 0.093, "quench_ps": 13.8, "structure_from_learned_potential": {"lattice_angstrom": [[12.219, 0.0, 0.0], [0.0, 12.219, 0.0], [0.0, 0.0, 33.252]], "sites_fractional": [["In", 0.0086, 0.04, 0.4754], ["In", 0.2535, 0.2599, 0.4608], ["In", 0.0025, 0.524, 0.465], ["In", 0.2375, 0.7479, 0.4463], ["In", 0.522, 0.0185, 0.4562], ["In", 0.7246, 0.2445, 0.4638], ["In", 0.5292, 0.5447, 0.4695], ["In", 0.7331, 0.7686, 0.4504], ["As", 0.123, 0.3877, 0.4158], ["As", 0.3733, 0.1291, 0.4156], ["As", 0.1042, 0.8904, 0.4146], ["As", 0.3815, 0.6198, 0.4122], ["As", 0.6162, 0.3862, 0.4187], ["As", 0.8712, 0.1289, 0.4195], ["As", 0.6214, 0.8925, 0.4051], ["As", 0.871, 0.63, 0.4131], ["In", 0.001, 0.252, 0.37], ["In", 0.2461, 0.9987, 0.3685], ["In", 1.0, 0.7522, 0.3669], ["In", 0.251, 0.5006, 0.3666], ["In", 0.5017, 0.2553, 0.3689], ["In", 0.7632, 0.0119, 0.3655], ["In", 0.4959, 0.748, 0.3655], ["In", 0.7482, 0.4966, 0.3684], ["As", 0.125, 0.125, 0.3215], ["As", 0.375, 0.375, 0.3215], ["As", 0.125, 0.625, 0.3215], ["As", 0.375, 0.875, 0.3215], ["As", 0.625, 0.125, 0.3215], ["As", 0.875, 0.375, 0.3215], ["As", 0.625, 0.625, 0.3215], ["As", 0.875, 0.875, 0.3215], ["In", 0.0, 0.0, 0.2756], ["In", 0.25, 0.25, 0.2756], ["In", 0.0, 0.5, 0.2756], ["In", 0.25, 0.75, 0.2756], ["In", 0.5, 0.0, 0.2756], ["In", 0.75, 0.25, 0.2756], ["In", 0.5, 0.5, 0.2756], ["In", 0.75, 0.75, 0.2756], ["As", 0.125, 0.375, 0.2297], ["As", 0.375, 0.125, 0.2297], ["As", 0.125, 0.875, 0.2297], ["As", 0.375, 0.625, 0.2297], ["As", 0.625, 0.375, 0.2297], ["As", 0.875, 0.125, 0.2297], ["As", 0.625, 0.875, 0.2297], ["As", 0.875, 0.625, 0.2297], ["In", 0.0, 0.25, 0.1837], ["In", 0.25, 0.0, 0.1837], ["In", 0.0, 0.75, 0.1837], ["In", 0.25, 0.5, 0.1837], ["In", 0.5, 0.25, 0.1837], ["In", 0.75, 0.0, 0.1837], ["In", 0.5, 0.75, 0.1837], ["In", 0.75, 0.5, 0.1837], ["As", 0.125, 0.125, 0.1378], ["As", 0.375, 0.375, 0.1378], ["As", 0.125, 0.625, 0.1378], ["As", 0.375, 0.875, 0.1378], ["As", 0.625, 0.125, 0.1378], ["As", 0.875, 0.375, 0.1378], ["As", 0.625, 0.625, 0.1378], ["As", 0.875, 0.875, 0.1378], ["In", 0.9983, 0.0029, 0.0906], ["In", 0.2564, 0.2415, 0.0924], ["In", 0.992, 0.5129, 0.0923], ["In", 0.2518, 0.7478, 0.0907], ["In", 0.4968, 0.0015, 0.0893], ["In", 0.7454, 0.2544, 0.0907], ["In", 0.5046, 0.4999, 0.0901], ["In", 0.7502, 0.7509, 0.089], ["As", 0.1342, 0.3865, 0.0524], ["As", 0.3713, 0.1252, 0.0386], ["As", 0.1131, 0.8656, 0.0453], ["As", 0.3961, 0.6434, 0.042], ["As", 0.6196, 0.3689, 0.0403], ["As", 0.8783, 0.1379, 0.0435], ["As", 0.6311, 0.8849, 0.0421], ["As", 0.8773, 0.6306, 0.0398], ["In", 0.9925, 0.2899, 0.0066], ["In", 0.2554, 0.965, 0.0012], ["In", 0.9828, 0.7735, 0.9884], ["In", 0.2955, 0.4756, 0.0133], ["In", 0.4956, 0.2489, 0.985], ["In", 0.7503, 0.0253, 0.9946], ["In", 0.5247, 0.7735, 0.9851], ["In", 0.7655, 0.4838, 0.9975], ["Y", 0.6774, 0.8772, 0.7078], ["O", 0.4638, 0.6021, 0.6681], ["Y", 0.5565, 0.3937, 0.5602], ["O", 0.126, 0.2167, 0.6829], ["O", 0.193, 0.027, 0.8395], ["Hf", 0.1263, 0.9622, 0.8889], ["Y", 0.1462, 0.7466, 0.6111], ["O", 0.9521, 0.3939, 0.6722], ["O", 0.5058, 0.0037, 0.6019], ["Y", 0.1371, 0.7742, 0.7989], ["Y", 0.6008, 0.1781, 0.6329], ["Y", 0.4426, 0.2486, 0.8756], ["Y", 0.4838, 0.0045, 0.9353], ["O", 0.9797, 0.8714, 0.7827], ["Hf", 0.3423, 0.5494, 0.8495], ["O", 0.4552, 0.663, 0.8395], ["O", 0.5168, 0.941, 0.513], ["O", 0.1708, 0.2988, 0.7769], ["O", 0.9354, 0.131, 0.618], ["O", 0.6063, 0.7466, 0.5737], ["Y", 0.5271, 0.73, 0.7773], ["O", 0.6125, 0.8669, 0.9351], ["O", 0.3998, 0.4012, 0.9738], ["O", 0.1216, 0.236, 0.5724], ["O", 0.689, 0.5119, 0.6842], ["O", 0.3322, 0.8231, 0.5714], ["Hf", 0.2465, 0.9281, 0.5345], ["O", 0.8129, 0.7944, 0.5035], ["O", 0.6957, 0.7823, 0.653], ["Hf", 0.5244, 0.081, 0.5466], ["Y", 0.8016, 0.8642, 0.921], ["Y", 0.6704, 0.91, 0.6035], ["O", 0.3144, 0.1468, 0.7265], ["Y", 0.0035, 0.8474, 0.7139], ["Y", 0.0131, 0.5201, 0.8203], ["O", 0.0954, 0.2929, 0.9561], ["Y", 0.2952, 0.2354, 0.5727], ["O", 0.4961, 0.5235, 0.5942], ["O", 0.7328, 0.7465, 0.871], ["Y", 0.1235, 0.211, 0.8311], ["Y", 0.3339, 0.5432, 0.6248], ["O", 0.9259, 0.3633, 0.5865], ["Y", 0.2533, 0.503, 0.7574], ["O", 0.6969, 0.0972, 0.7611], ["O", 0.4648, 0.4465, 0.8747], ["O", 0.9538, 0.5078, 0.7585], ["O", 0.7904, 0.9825, 0.8292], ["O", 0.3844, 0.8762, 0.9737], ["Y", 0.8301, 0.3095, 0.8257], ["O", 0.2003, 0.5797, 0.5762], ["Y", 0.5508, 0.7839, 0.8775], ["Y", 0.0338, 0.3192, 0.7282], ["Y", 0.9934, 0.536, 0.5705], ["O", 0.945, 0.1586, 0.8163], ["Y", 0.6084, 0.6308, 0.6312], ["O", 0.5085, 0.8213, 0.7226], ["O", 0.905, 0.714, 0.9319], ["O", 0.2431, 0.6738, 0.6591], ["O", 0.8963, 0.189, 0.7282], ["Y", 0.3673, 0.2648, 0.7734], ["O", 0.8421, 0.8937, 0.5971], ["O", 0.3377, 0.0618, 0.547], ["O", 0.8578, 0.8925, 0.9814], ["O", 0.3151, 0.838, 0.4912], ["O", 0.4327, 0.131, 0.8182], ["O", 0.78, 0.0515, 0.9238], ["Y", 0.044, 0.5804, 0.694], ["Hf", 0.2027, 0.0689, 0.6959], ["Y", 0.783, 0.5755, 0.7391], ["O", 0.9683, 0.9163, 0.8882], ["Y", 0.0629, 0.6836, 0.8976], ["Y", 0.7972, 0.4133, 0.6393], ["O", 0.2765, 0.9231, 0.6792], ["O", 0.3893, 0.6212, 0.7484], ["O", 0.6578, 0.2466, 0.8463], ["O", 0.6057, 0.6957, 0.4844], ["O", 0.4828, 0.2273, 0.5734], ["Y", 0.5079, 0.4955, 0.7176], ["O", 0.9714, 0.6905, 0.8361], ["O", 0.3614, 0.3937, 0.7228], ["O", 0.3969, 0.1692, 0.9356], ["O", 0.0657, 0.1297, 0.8928], ["Y", 0.8791, 0.7371, 0.6314], ["O", 0.5784, 0.3105, 0.9284], ["O", 0.1289, 0.6463, 0.4821], ["Y", 0.3387, 0.9653, 0.6196], ["O", 0.6869, 0.3207, 0.5949], ["O", 0.6087, 0.5638, 0.7684], ["Y", 0.3394, 0.2758, 0.6748], ["O", 0.6915, 0.5395, 0.9436], ["O", 0.1226, 0.1666, 0.4826], ["Y", 0.975, 0.3539, 0.9127], ["Y", 0.3015, 0.7661, 0.9238], ["Y", 0.3237, 0.7641, 0.7121], ["O", 0.082, 0.9202, 0.5157], ["O", 0.9784, 0.5242, 0.894], ["O", 0.2883, 0.1266, 0.6378], ["O", 0.8478, 0.946, 0.7134], ["O", 0.168, 0.9364, 0.5903], ["O", 0.1306, 0.7667, 0.9508], ["Y", 0.6071, 0.4311, 0.8123], ["Y", 0.8459, 0.0949, 0.6739], ["O", 0.0225, 0.8409, 0.6478], ["Y", 0.3584, 0.9542, 0.8249], ["Hf", 0.682, 0.1907, 0.9106], ["O", 0.6377, 0.4901, 0.5157], ["Y", 0.0218, 0.2716, 0.5214], ["O", 0.1483, 0.4512, 0.7098], ["Y", 0.9909, 0.9774, 0.5824], ["O", 0.1324, 0.7154, 0.7351], ["Y", 0.8912, 0.0467, 0.7685], ["O", 0.6157, 0.1201, 0.968], ["O", 0.18, 0.8136, 0.869], ["O", 0.5939, 0.1486, 0.4922], ["Y", 0.4669, 0.7637, 0.528], ["Y", 0.5183, 0.4918, 0.9345], ["O", 0.8918, 0.6861, 0.6995], ["Y", 0.8357, 0.8066, 0.8151], ["O", 0.0069, 0.3526, 0.8448], ["O", 0.941, 0.0951, 0.5332], ["O", 0.8339, 0.2832, 0.5085], ["O", 0.2982, 0.3673, 0.6203], ["O", 0.002, 0.7376, 0.5686], ["O", 0.4024, 0.8922, 0.8883], ["O", 0.0748, 0.013, 0.7247], ["O", 0.6792, 0.021, 0.6604], ["O", 0.9042, 0.5894, 0.5154], ["O", 0.0721, 0.4425, 0.5164], ["O", 0.5383, 0.326, 0.7663], ["Y", 0.0445, 0.2773, 0.6282], ["O", 0.3551, 0.4285, 0.8077], ["O", 0.5177, 0.2638, 0.6792], ["Y", 0.6774, 0.2552, 0.7307], ["O", 0.7255, 0.7568, 0.7648], ["O", 0.2633, 0.2575, 0.8733], ["O", 0.5678, 0.0916, 0.8859], ["O", 0.7817, 0.5843, 0.6], ["O", 0.2569, 0.6041, 0.8973], ["O", 0.7457, 0.2448, 0.6668], ["O", 0.7703, 0.4763, 0.8457], ["O", 0.2998, 0.8378, 0.781], ["O", 0.4033, 0.596, 0.5099], ["O", 0.6776, 0.0871, 0.5716], ["Y", 0.8122, 0.2048, 0.5663], ["Y", 0.6174, 0.0635, 0.8183], ["Y", 0.2157, 0.1882, 0.9298], ["O", 0.4734, 0.6776, 0.9337], ["Y", 0.985, 0.7593, 0.5068], ["Y", 0.8048, 0.5893, 0.8952], ["O", 0.302, 0.3403, 0.5148], ["O", 0.8834, 0.3828, 0.9711], ["O", 0.0157, 0.6077, 0.6306], ["O", 0.1872, 0.5869, 0.8155], ["Y", 0.2432, 0.5205, 0.5179], ["O", 0.8354, 0.2485, 0.8928], ["Y", 0.7317, 0.6399, 0.535], ["O", 0.2106, 0.0036, 0.9393], ["O", 0.7521, 0.3761, 0.7711], ["O", 0.5402, 0.8901, 0.8201], ["Y", 0.8987, 0.0785, 0.8736]]}, "structure_after_r2scan": {"lattice_angstrom": [[12.219, 0.0, 0.0], [0.0, 12.219, 0.0], [0.0, 0.0, 33.252]], "sites_fractional": [["In", 0.0097, 0.0312, 0.4764], ["In", 0.2498, 0.2552, 0.4625], ["In", 0.0014, 0.5186, 0.4682], ["In", 0.2356, 0.7419, 0.4489], ["In", 0.5222, 0.0134, 0.4593], ["In", 0.7238, 0.2373, 0.4657], ["In", 0.5272, 0.5399, 0.4705], ["In", 0.7308, 0.7664, 0.452], ["As", 0.1218, 0.3856, 0.4172], ["As", 0.3732, 0.1252, 0.4176], ["As", 0.1052, 0.8861, 0.4156], ["As", 0.3802, 0.6183, 0.4128], ["As", 0.6158, 0.3813, 0.42], ["As", 0.8711, 0.1245, 0.4205], ["As", 0.6196, 0.8909, 0.4063], ["As", 0.8694, 0.6259, 0.4152], ["In", 0.9988, 0.25, 0.3714], ["In", 0.2455, 0.9975, 0.3696], ["In", 0.9973, 0.7494, 0.3681], ["In", 0.2492, 0.4993, 0.3676], ["In", 0.4999, 0.2528, 0.3701], ["In", 0.7616, 0.0101, 0.3665], ["In", 0.4943, 0.7469, 0.3663], ["In", 0.7465, 0.4944, 0.3695], ["As", 0.125, 0.125, 0.3215], ["As", 0.375, 0.375, 0.3215], ["As", 0.125, 0.625, 0.3215], ["As", 0.375, 0.875, 0.3215], ["As", 0.625, 0.125, 0.3215], ["As", 0.875, 0.375, 0.3215], ["As", 0.625, 0.625, 0.3215], ["As", 0.875, 0.875, 0.3215], ["In", 0.0, 0.0, 0.2756], ["In", 0.25, 0.25, 0.2756], ["In", 0.0, 0.5, 0.2756], ["In", 0.25, 0.75, 0.2756], ["In", 0.5, 0.0, 0.2756], ["In", 0.75, 0.25, 0.2756], ["In", 0.5, 0.5, 0.2756], ["In", 0.75, 0.75, 0.2756], ["As", 0.125, 0.375, 0.2297], ["As", 0.375, 0.125, 0.2297], ["As", 0.125, 0.875, 0.2297], ["As", 0.375, 0.625, 0.2297], ["As", 0.625, 0.375, 0.2297], ["As", 0.875, 0.125, 0.2297], ["As", 0.625, 0.875, 0.2297], ["As", 0.875, 0.625, 0.2297], ["In", 0.0, 0.25, 0.1837], ["In", 0.25, 0.0, 0.1837], ["In", 0.0, 0.75, 0.1837], ["In", 0.25, 0.5, 0.1837], ["In", 0.5, 0.25, 0.1837], ["In", 0.75, 0.0, 0.1837], ["In", 0.5, 0.75, 0.1837], ["In", 0.75, 0.5, 0.1837], ["As", 0.125, 0.125, 0.1378], ["As", 0.375, 0.375, 0.1378], ["As", 0.125, 0.625, 0.1378], ["As", 0.375, 0.875, 0.1378], ["As", 0.625, 0.125, 0.1378], ["As", 0.875, 0.375, 0.1378], ["As", 0.625, 0.625, 0.1378], ["As", 0.875, 0.875, 0.1378], ["In", 0.0033, 0.9968, 0.0909], ["In", 0.2593, 0.2381, 0.0924], ["In", 0.9947, 0.5094, 0.0927], ["In", 0.2548, 0.7441, 0.0907], ["In", 0.5011, 0.9961, 0.089], ["In", 0.7492, 0.2491, 0.0907], ["In", 0.5081, 0.4946, 0.0902], ["In", 0.7537, 0.7468, 0.0892], ["As", 0.1375, 0.3839, 0.0535], ["As", 0.3702, 0.1143, 0.0396], ["As", 0.1125, 0.8553, 0.0454], ["As", 0.3982, 0.6355, 0.0425], ["As", 0.6184, 0.3581, 0.0414], ["As", 0.8787, 0.125, 0.0446], ["As", 0.6334, 0.8753, 0.0425], ["As", 0.8788, 0.6229, 0.0405], ["In", 0.9981, 0.2766, 0.011], ["In", 0.2608, 0.9475, 0.0021], ["In", 0.9865, 0.7566, 0.9874], ["In", 0.2966, 0.4685, 0.0125], ["In", 0.4961, 0.2297, 0.9866], ["In", 0.7565, 0.006, 0.9943], ["In", 0.5306, 0.7565, 0.9861], ["In", 0.7685, 0.47, 0.0007], ["Y", 0.6751, 0.8556, 0.7129], ["O", 0.4686, 0.5759, 0.6697], ["Y", 0.5581, 0.3826, 0.5602], ["O", 0.12, 0.2007, 0.6869], ["O", 0.2022, 0.0085, 0.8402], ["Hf", 0.1364, 0.9428, 0.8892], ["Y", 0.1471, 0.7343, 0.6119], ["O", 0.9518, 0.3823, 0.6725], ["O", 0.4991, 0.9973, 0.6057], ["Y", 0.1389, 0.7454, 0.8022], ["Y", 0.5831, 0.1765, 0.6361], ["Y", 0.4474, 0.2296, 0.8773], ["Y", 0.4857, 0.9834, 0.9364], ["O", 0.9821, 0.8487, 0.7858], ["Hf", 0.3509, 0.5197, 0.8517], ["O", 0.4656, 0.631, 0.8409], ["O", 0.5148, 0.9321, 0.5151], ["O", 0.1326, 0.3262, 0.7845], ["O", 0.9314, 0.1192, 0.6187], ["O", 0.6079, 0.7371, 0.5762], ["Y", 0.5287, 0.6916, 0.7779], ["O", 0.6161, 0.8464, 0.9358], ["O", 0.4023, 0.385, 0.9764], ["O", 0.1181, 0.2158, 0.574], ["O", 0.6968, 0.4942, 0.6831], ["O", 0.3347, 0.8193, 0.5743], ["Hf", 0.2469, 0.9205, 0.5371], ["O", 0.8114, 0.7927, 0.5052], ["O", 0.6941, 0.7629, 0.6568], ["Hf", 0.521, 0.0704, 0.5499], ["Y", 0.8024, 0.8438, 0.9193], ["Y", 0.6603, 0.8998, 0.6101], ["O", 0.3034, 0.1358, 0.7332], ["Y", 0.0079, 0.8229, 0.7173], ["Y", 0.0292, 0.4821, 0.8195], ["O", 0.0994, 0.2686, 0.9602], ["Y", 0.2919, 0.2291, 0.5745], ["O", 0.4966, 0.5129, 0.5935], ["O", 0.7353, 0.7167, 0.8725], ["Y", 0.1257, 0.1967, 0.8332], ["Y", 0.3357, 0.5303, 0.626], ["O", 0.9203, 0.3412, 0.5883], ["Y", 0.2578, 0.4705, 0.7606], ["O", 0.7181, 0.0638, 0.7692], ["O", 0.467, 0.421, 0.8794], ["O", 0.9639, 0.4881, 0.7569], ["O", 0.7885, 0.943, 0.8437], ["O", 0.3887, 0.8577, 0.9753], ["Y", 0.8345, 0.2837, 0.8334], ["O", 0.2202, 0.5871, 0.5775], ["Y", 0.5543, 0.7582, 0.8787], ["Y", 0.021, 0.3137, 0.7297], ["Y", 0.9621, 0.5136, 0.574], ["O", 0.9466, 0.1323, 0.8193], ["Y", 0.6114, 0.6128, 0.6329], ["O", 0.5081, 0.7958, 0.7266], ["O", 0.9085, 0.695, 0.9315], ["O", 0.2354, 0.653, 0.6622], ["O", 0.8959, 0.1654, 0.7262], ["Y", 0.4021, 0.236, 0.7745], ["O", 0.8368, 0.9102, 0.6154], ["O", 0.3355, 0.0551, 0.5488], ["O", 0.8598, 0.8716, 0.9805], ["O", 0.3147, 0.8287, 0.4938], ["O", 0.4457, 0.1036, 0.8201], ["O", 0.7846, 0.0323, 0.9283], ["Y", 0.0643, 0.5652, 0.6905], ["Hf", 0.2008, 0.054, 0.7004], ["Y", 0.7946, 0.5597, 0.7378], ["O", 0.9803, 0.8955, 0.8912], ["Y", 0.0657, 0.6604, 0.8988], ["Y", 0.7917, 0.3861, 0.6423], ["O", 0.2762, 0.9095, 0.6833], ["O", 0.3869, 0.5974, 0.7512], ["O", 0.6612, 0.2262, 0.8499], ["O", 0.604, 0.6915, 0.4857], ["O", 0.4793, 0.2192, 0.5739], ["Y", 0.5194, 0.4508, 0.7127], ["O", 0.9815, 0.6602, 0.8356], ["O", 0.369, 0.3651, 0.7299], ["O", 0.3999, 0.1494, 0.9366], ["O", 0.0741, 0.1089, 0.8939], ["Y", 0.8808, 0.7312, 0.6352], ["O", 0.5815, 0.2904, 0.9318], ["O", 0.1261, 0.641, 0.4848], ["Y", 0.332, 0.9578, 0.6235], ["O", 0.6827, 0.3052, 0.5966], ["O", 0.6166, 0.5307, 0.7652], ["Y", 0.3004, 0.2811, 0.679], ["O", 0.6965, 0.5205, 0.9463], ["O", 0.1174, 0.1631, 0.4829], ["Y", 0.9786, 0.3344, 0.9183], ["Y", 0.3058, 0.7425, 0.9258], ["Y", 0.3214, 0.7435, 0.717], ["O", 0.086, 0.9127, 0.5161], ["O", 0.9837, 0.5017, 0.8968], ["O", 0.2831, 0.1185, 0.6432], ["O", 0.8502, 0.9204, 0.7143], ["O", 0.166, 0.9279, 0.5925], ["O", 0.1372, 0.7372, 0.9533], ["Y", 0.6212, 0.4058, 0.8113], ["Y", 0.8361, 0.0552, 0.6696], ["O", 0.03, 0.8222, 0.653], ["Y", 0.3647, 0.9297, 0.8256], ["Hf", 0.6844, 0.1704, 0.9142], ["O", 0.637, 0.4847, 0.5164], ["Y", 0.0183, 0.2612, 0.5242], ["O", 0.1652, 0.4241, 0.7054], ["Y", 0.9886, 0.9617, 0.5832], ["O", 0.135, 0.6928, 0.7377], ["Y", 0.9098, 0.0251, 0.7675], ["O", 0.6159, 0.1001, 0.9702], ["O", 0.1855, 0.7902, 0.8708], ["O", 0.5955, 0.1407, 0.4955], ["Y", 0.4635, 0.7545, 0.5303], ["Y", 0.5234, 0.4716, 0.9376], ["O", 0.9038, 0.6652, 0.6994], ["Y", 0.8407, 0.7783, 0.8178], ["O", 0.0065, 0.3257, 0.8521], ["O", 0.937, 0.0798, 0.534], ["O", 0.831, 0.2733, 0.5111], ["O", 0.2742, 0.3605, 0.6208], ["O", 0.9874, 0.7641, 0.5732], ["O", 0.4065, 0.8687, 0.8894], ["O", 0.0733, 0.9947, 0.7292], ["O", 0.6621, 0.0012, 0.668], ["O", 0.9015, 0.5883, 0.518], ["O", 0.0637, 0.436, 0.521], ["O", 0.5644, 0.2935, 0.7622], ["Y", 0.0422, 0.257, 0.63], ["O", 0.3706, 0.3892, 0.8112], ["O", 0.4896, 0.2919, 0.6691], ["Y", 0.7172, 0.219, 0.7369], ["O", 0.7346, 0.7277, 0.766], ["O", 0.266, 0.2374, 0.8745], ["O", 0.5735, 0.0695, 0.8886], ["O", 0.7875, 0.5694, 0.5991], ["O", 0.2693, 0.5796, 0.8991], ["O", 0.7365, 0.2217, 0.6696], ["O", 0.7673, 0.4508, 0.8492], ["O", 0.2981, 0.815, 0.7827], ["O", 0.4, 0.5884, 0.5096], ["O", 0.6722, 0.0724, 0.5764], ["Y", 0.8078, 0.1851, 0.5677], ["Y", 0.627, 0.029, 0.8242], ["Y", 0.2195, 0.1683, 0.9314], ["O", 0.4784, 0.6573, 0.9361], ["Y", 0.9827, 0.7544, 0.5104], ["Y", 0.8096, 0.5647, 0.8976], ["O", 0.2945, 0.3336, 0.5171], ["O", 0.8896, 0.371, 0.9759], ["O", 0.0191, 0.5988, 0.6273], ["O", 0.1984, 0.5583, 0.8183], ["Y", 0.2391, 0.5151, 0.5208], ["O", 0.8396, 0.2264, 0.8989], ["Y", 0.7266, 0.636, 0.5359], ["O", 0.2186, 0.9826, 0.9401], ["O", 0.7762, 0.3475, 0.7756], ["O", 0.5443, 0.8609, 0.8216], ["Y", 0.9056, 0.0553, 0.8782]]}, "definitions": "The barrier for holes is the channel's valence edge less the insulator's, and that for electrons is the insulator's conduction edge less the channel's. By our own rule, the glass's valence edge passes over one filled level for every 20 anions, which in oxides usually puts it 0.2 to 0.7 eV under the highest, and with nitrogen can put it further. Its conduction edge passes over up to as many empty levels that are spread over fewer than ten atoms.", "run_times": ["r²SCAN and HSE06 on the channel's crystal in our DFT code (8 atoms): 52 s on 16 vCPUs (AMD EPYC).", "melt, quench and vibrations of the glass with PET-MAD, 6 runs (102 atoms): 1,525 to 1,653 s each on 4 vCPUs (AMD EPYC).", "r²SCAN relaxation of the glass in our DFT code, 6 runs (102 atoms): 103 to 610 s each on 16 vCPUs (AMD EPYC, Intel Xeon).", "levels of the glass in our DFT code, once with HSE06 and twice with dielectric-dependent PBE0, 6 runs (102 atoms): 237 to 523 s each on 16 vCPUs (AMD EPYC).", "melt and quench of the insulator on the channel with PET-MAD, 10 runs (248 atoms): 1,187 to 2,760 s each on 16 vCPUs (AMD EPYC).", "r²SCAN relaxation of the stack in our DFT code, 10 runs (248 atoms): 306 to 734 s each on 16 vCPUs (AMD EPYC, Intel Xeon)."]}